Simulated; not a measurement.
{"series": "Co–N pairs in conductors", "what_changes": "the host", "about": "These values are gathered from the members' own records, and the series may have further members that aren't given here. A pair of members is compared in the methods that have both. The methods disagree on it if two put it in opposite orders, each by more than any stated margin, and it's otherwise too close to tell if one is within that margin. Signs are counted likewise. A percentage is null where the mean size is within the margin. Agreement between methods doesn't show that they're right.", "quantities": [{"quantity": "the greatest binding energy among the forms calculated, positive where the two attract, in eV", "methods_and_checks": [{"for": ["Al, with Co (in place of Al) and N (between the sites)"], "about": "Plane-wave PAW DFT in VASP 6.6.1, at 0 K and with no zero-point energy, in one periodic supercell of the ideal crystal. The learned potential PET-MAD proposed starts, and r²SCAN relaxed them. PBEsol and RPBE are single points on those structures, scaled to each one's own volume, and might themselves prefer others. r²SCAN is corrected to a denser k-mesh, on which the other two ran self-consistently. All three share r²SCAN's correction for elastic images. Against five measured pairs of substitutional metals in Cu and Ag, r²SCAN's mean error is 0.03 eV (29%), and it missed our mark on their differences, so close members may be out of order. It binds six measured pairs with interstitial guests in Nb and Ta 8 to 80% too weakly, which met our mark for two interstitials, and missed it for an interstitial with a substitutional guest. Compounds haven't been checked. In three tests in Al and Cu, a larger cell moved r²SCAN's values by 0.001 to 0.08 eV (2 to 60%)."}, {"for": ["Cu, with Co (in place of Cu) and N (between the sites)", "CuAl₂, with Co (in place of Cu) and N (between the sites)"], "about": "Plane-wave PAW DFT in VASP 6.6.1, at 0 K and with no zero-point energy, in one periodic supercell of the ideal crystal. The learned potential PET-MAD proposed starts, and r²SCAN relaxed them. PBEsol and RPBE are single points on those structures, scaled to each one's own volume, and might themselves prefer others. All three share r²SCAN's corrections for a denser k-mesh and for elastic images. Against five measured pairs of substitutional metals in Cu and Ag, r²SCAN's mean error is 0.03 eV (29%), and it missed our mark on their differences, so close members may be out of order. It binds six measured pairs with interstitial guests in Nb and Ta 8 to 80% too weakly, which met our mark for two interstitials, and missed it for an interstitial with a substitutional guest. Compounds haven't been checked. In three tests in Al and Cu, a larger cell moved r²SCAN's values by 0.001 to 0.08 eV (2 to 60%)."}], "members": [{"member": "Al, with Co (in place of Al) and N (between the sites)", "note": "r²SCAN's are 4.30 Å apart. Its own record lists doubts.", "r²SCAN": 0.022, "PBEsol": 0.023, "RPBE": 0.008}, {"member": "Cu, with Co (in place of Cu) and N (between the sites)", "note": "r²SCAN's are 1.79 Å apart. Its own record lists doubts.", "r²SCAN": 0.399, "PBEsol": 0.773, "RPBE": 0.655}, {"member": "CuAl₂, with Co (in place of Cu) and N (between the sites)", "note": "r²SCAN's are 3.81 Å apart.", "r²SCAN": 0.047, "PBEsol": 0.052, "RPBE": 0.049}], "agreement": {"margin": 0.02, "all methods": {"on_each_member's_sign": {"agree": 2, "disagree": 0, "too_close_to_tell": 1}, "on_each_pair's_order": {"agree": 3, "disagree": 0}}, "PBEsol against r²SCAN": {"on_each_member's_sign": {"agree": 3, "disagree": 0}, "on_each_pair's_order": {"agree": 3, "disagree": 0}, "mean_difference": 0.127, "mean_absolute_difference_as_percent_of_the_mean_size": 81.2, "mean_absolute_difference_in_changes_between_members_as_percent_of_their_mean_size": 98.9}, "RPBE against r²SCAN": {"on_each_member's_sign": {"agree": 2, "disagree": 0, "too_close_to_tell": 1}, "on_each_pair's_order": {"agree": 3, "disagree": 0}, "mean_difference": 0.0813, "mean_absolute_difference_as_percent_of_the_mean_size": 58.1, "mean_absolute_difference_in_changes_between_members_as_percent_of_their_mean_size": 71.6}}}, {"quantity": "the binding energy of the closest form calculated (r²SCAN's lowest of any within 0.15 Å of the least distance), positive where the two attract, in eV", "methods_and_checks": [{"for": ["Al, with Co (in place of Al) and N (between the sites)"], "about": "Plane-wave PAW DFT in VASP 6.6.1, at 0 K and with no zero-point energy, in one periodic supercell of the ideal crystal. The learned potential PET-MAD proposed starts, and r²SCAN relaxed them. PBEsol and RPBE are single points on those structures, scaled to each one's own volume, and might themselves prefer others. r²SCAN is corrected to a denser k-mesh, on which the other two ran self-consistently. All three share r²SCAN's correction for elastic images. Against five measured pairs of substitutional metals in Cu and Ag, r²SCAN's mean error is 0.03 eV (29%), and it missed our mark on their differences, so close members may be out of order. It binds six measured pairs with interstitial guests in Nb and Ta 8 to 80% too weakly, which met our mark for two interstitials, and missed it for an interstitial with a substitutional guest. Compounds haven't been checked. In three tests in Al and Cu, a larger cell moved r²SCAN's values by 0.001 to 0.08 eV (2 to 60%)."}, {"for": ["Cu, with Co (in place of Cu) and N (between the sites)", "CuAl₂, with Co (in place of Cu) and N (between the sites)"], "about": "Plane-wave PAW DFT in VASP 6.6.1, at 0 K and with no zero-point energy, in one periodic supercell of the ideal crystal. The learned potential PET-MAD proposed starts, and r²SCAN relaxed them. PBEsol and RPBE are single points on those structures, scaled to each one's own volume, and might themselves prefer others. All three share r²SCAN's corrections for a denser k-mesh and for elastic images. Against five measured pairs of substitutional metals in Cu and Ag, r²SCAN's mean error is 0.03 eV (29%), and it missed our mark on their differences, so close members may be out of order. It binds six measured pairs with interstitial guests in Nb and Ta 8 to 80% too weakly, which met our mark for two interstitials, and missed it for an interstitial with a substitutional guest. Compounds haven't been checked. In three tests in Al and Cu, a larger cell moved r²SCAN's values by 0.001 to 0.08 eV (2 to 60%)."}], "members": [{"member": "Al, with Co (in place of Al) and N (between the sites)", "note": "r²SCAN's are 1.96 Å apart. Its own record lists doubts.", "r²SCAN": -0.517, "PBEsol": -0.46, "RPBE": -0.512}, {"member": "Cu, with Co (in place of Cu) and N (between the sites)", "note": "r²SCAN's are 1.79 Å apart. Its own record lists doubts.", "r²SCAN": 0.399, "PBEsol": 0.773, "RPBE": 0.655}, {"member": "CuAl₂, with Co (in place of Cu) and N (between the sites)", "note": "r²SCAN's are 3.16 Å apart.", "r²SCAN": -0.092, "PBEsol": -0.088, "RPBE": -0.072}], "agreement": {"margin": 0.02, "all methods": {"on_each_member's_sign": {"agree": 3, "disagree": 0}, "on_each_pair's_order": {"agree": 3, "disagree": 0}}, "PBEsol against r²SCAN": {"on_each_member's_sign": {"agree": 3, "disagree": 0}, "on_each_pair's_order": {"agree": 3, "disagree": 0}, "mean_difference": 0.145, "mean_absolute_difference_as_percent_of_the_mean_size": 43.2, "mean_absolute_difference_in_changes_between_members_as_percent_of_their_mean_size": 40.4}, "RPBE against r²SCAN": {"on_each_member's_sign": {"agree": 3, "disagree": 0}, "on_each_pair's_order": {"agree": 3, "disagree": 0}, "mean_difference": 0.0937, "mean_absolute_difference_as_percent_of_the_mean_size": 27.9, "mean_absolute_difference_in_changes_between_members_as_percent_of_their_mean_size": 27.4}}}]}